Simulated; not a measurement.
{"formula": "CsCuPaTe3", "space_group": "Cmcm", "property": "Bader charges", "method": {"name": "r²SCAN+rVV10, with Bader's analysis of the density", "program": "our DFT code", "known_error": "In our tests on over 100 crystals, our DFT code's and VASP's mean charges of an element differed by 0.01 e in the median, and by about 0.3 e at most, in perchlorates, where our DFT code's match a calculation with all the electrons."}, "notes": ["Sites are numbered by element in the order of the structure's list, and are given only where an element's atoms differ by 0.05 e or more.", "A Bader charge is not an oxidation state: in a salt it's usually smaller, and in an alloy it also counts how the atoms share the space.", "Our own script averages the atoms' charges, and gives any maximum of the density on a bond between two like atoms of a non-metal or metalloid to those atoms.", "The values leave out spin–orbit coupling.", "The remaining notes are on the crystal's structure and ground state.", "Few compounds of Pa have been made, so a missing competing phase is likelier than usual.", "A partly filled 5f shell has several states in r²SCAN, and a calculation can end in one that is up to 0.1 eV per atom above the lowest, with another gap and another ranking of the magnetic orders.", "With moments on an open 5f shell, the gap in r²SCAN+rVV10 was typically one to two thirds of HSE06's in our tests, both without spin–orbit coupling, which may narrow them.", "With spin–orbit coupling a gap in r²SCAN+rVV10 is usually too narrow, so it needn't be nearer the real one than the gap without.", "r²SCAN+rVV10 can choose the wrong magnetic order, or give one to a crystal that really has none."], "caution": "The crystal's structure or ground state is in some doubt; see the notes after the results.", "values": {"mean_charges_e": {"Cs": 0.78, "Cu": 0.17, "Pa": 1.89, "Te": -0.95}, "charges_of_unlike_sites_e": {"Te1": -0.9, "Te2": -0.97}, "mean_basin_volumes_Å3": {"Cs": 38.6, "Cu": 16.6, "Pa": 22.8, "Te": 44.3}}, "structure": {"cell": {"a": 4.392, "b": 16.687, "c": 11.513}, "sites": [["Cs", "4c", 0, 0.2577, 0.25], ["Cu", "4c", 0, 0.5333, 0.25], ["Pa", "4a", 0, 0, 0], ["Te", "4c", 0, 0.9412, 0.25], ["Te", "8f", 0, 0.377, 0.5623]], "relaxed_in": "r²SCAN+rVV10", "starting_structure": "a calculated one from the Open Quantum Materials Database"}, "ground_state": {"method": "r²SCAN+rVV10", "program": "our DFT code", "energy_above_hull_meV_per_atom": 0, "magnetic_order": "antiferromagnetic"}, "notes_on_the_results": {"notes": ["The remaining notes are on the crystal's structure and ground state.", "The ground state's moments on protactinium are the spins alone, without the orbital moments that spin–orbit coupling brings. The real moments on protactinium, and their order, may be quite different, or they may vanish.", "The ground state's band edges weren't searched for again with spin–orbit coupling, so its gap with that may be too wide."]}, "run_times": {"this_property": ["Our DFT code, r²SCAN+rVV10 single point with Bader charges (24 atoms, 60 k-points, spin-polarised): 9.0 min on 16 vCPUs (AMD EPYC)."]}}